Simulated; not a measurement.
{"formula": "CsMnP", "space_group": "P4/nmm", "property": "infrared spectrum", "method": {"name": "r²SCAN+rVV10, from the harmonic vibrations at Γ and the Born charges, with those charges from Berry phases, and with the electronic permittivity in HSE06", "program": "dft", "known_error": "In our tests of r²SCAN on 200 measured infrared and Raman lines of 41 crystals, half of the frequencies were within 1.6% and nine in ten within 7%, soft ones worst, but no intensity was compared with a measurement; none of those tests was on a magnet."}, "notes": ["In our tests HSE06's electronic permittivity was 5% below the measured one in MnO, and 7 to 25% below PBEsol+U's in four oxides.", "By symmetry, the optical modes are 2A1g + B1g + 3Eg, seen in Raman spectra alone; and 2A2u + 2Eu, seen in infrared spectra alone.", "Only a few kinds of bond are examined in naming a mode's motion, so it may also stretch others.", "The lines are at their harmonic, transverse frequencies. Stability away from Γ wasn't calculated. Intensities are areas, averaged over directions and for a mole of the formula as it's written. A relative one has the largest as 100, and is null where symmetry forbids the line. Brackets give the direction of the field that is absorbed. Only the main shares of the kinetic energy are given.", "The remaining notes are on the crystal's structure and ground state.", "Without a U, the gap in r²SCAN+rVV10 of a compound with moments on an open d shell can be several times too narrow.", "r²SCAN+rVV10 can choose the wrong magnetic order, or give one to a crystal that really has none."], "structure": {"origin_choice": 2, "cell": {"a": 4.222, "c": 8.854}, "sites": [["Cs", "2c", 0.25, 0.25, 0.3483], ["Mn", "2a", 0.75, 0.25, 0], ["P", "2c", 0.25, 0.25, 0.8519]], "relaxed_in": "r²SCAN+rVV10", "starting_structure": "a measured one from the Crystallography Open Database"}, "values": {"infrared_active_lines": 4, "strongest_line_cm-1": 274, "its_intensity_km_per_mol": 619, "total_intensity_km_per_mol": 733, "highest_polar_longitudinal_frequency_cm-1": 318, "lines": [{"frequency_cm-1": 63, "symmetry": "Eg", "relative_intensity": null, "raman_active": true, "kinetic_energy": "Cs 99%"}, {"frequency_cm-1": 86, "symmetry": "A1g", "relative_intensity": null, "raman_active": true, "kinetic_energy": "Cs 98%"}, {"frequency_cm-1": 87, "symmetry": "Eu (⊥ c)", "relative_intensity": 5, "raman_active": false, "kinetic_energy": "Mn 45%, Cs 39%, P 16%"}, {"frequency_cm-1": 111, "symmetry": "A2u (∥ c)", "relative_intensity": 5, "raman_active": false, "kinetic_energy": "Cs 39%, Mn 39%, P 22%"}, {"frequency_cm-1": 155, "symmetry": "Eg", "relative_intensity": null, "raman_active": true, "kinetic_energy": "Mn 73%, P 26%"}, {"frequency_cm-1": 166, "symmetry": "B1g", "relative_intensity": null, "raman_active": true, "kinetic_energy": "Mn 100%"}, {"frequency_cm-1": 258, "symmetry": "A1g", "relative_intensity": null, "raman_active": true, "kinetic_energy": "P 98%", "motion": "stretches Mn–P"}, {"frequency_cm-1": 270, "symmetry": "Eg", "relative_intensity": null, "raman_active": true, "kinetic_energy": "P 73%, Mn 27%", "motion": "stretches Mn–P"}, {"frequency_cm-1": 274, "symmetry": "Eu (⊥ c)", "relative_intensity": 100, "raman_active": false, "kinetic_energy": "P 70%, Mn 30%", "motion": "stretches Mn–P"}, {"frequency_cm-1": 294, "symmetry": "A2u (∥ c)", "relative_intensity": 8, "raman_active": false, "kinetic_energy": "P 64%, Mn 36%", "motion": "stretches Mn–P"}]}, "ground_state": {"method": "r²SCAN+rVV10", "program": "dft", "energy_above_hull_meV_per_atom": 0, "magnetic_order": "antiferromagnetic"}, "notes_on_the_results": {"notes": ["The Born charges, as means over directions and each element's atoms, are 1.30 for Cs, 1.14 for Mn and −2.43 for P. A line's dipole needn't follow from the mean Born charges, since their principal values run from 0.13 to 1.64 for Mn and from −2.91 to −1.48 for P."]}, "run_times": {"this_property": ["r²SCAN+rVV10 finite-difference Γ-point phonons with their ground state (24 atoms, 64 k-points, spin-polarised): 4.7 min on 16 vCPUs (AMD EPYC).", "r²SCAN+rVV10 single point with Berry-phase polarisation, 16 runs (24 atoms, 162 k-points, spin-polarised): 20 s to 2.8 min each on 16 vCPUs (AMD EPYC), summing to 25 min.", "HSE06 single point (24 atoms, 25 k-points, spin-polarised): 51 s on 16 vCPUs (AMD EPYC).", "HSE06 DFPT permittivity and Born charges with their ground state (24 atoms, 25 k-points, further k-points of its own for the field's response, spin-polarised): 13 min on 32 vCPUs (AMD EPYC).", "Together these used 15 vCPU-hours."]}}